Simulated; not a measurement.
{"formula": "ScOF", "space_group": "P2_1/c", "property": "band gap under pressure", "method": {"name": "r²SCAN, from cells of slightly less and more volume with the shape and atoms relaxed, at 0 K", "program": "dft", "known_error": "In our tests of r²SCAN on nine mostly stiff crystals without moments, the gap's dE/d ln V was on average 1.0 eV from the measured one and its dE/dP 7 meV per GPa, though a soft crystal's error per GPa can be many times that."}, "notes": ["The remaining notes are on the crystal's structure and ground state.", "The gap in r²SCAN is typically 20 to 30% too narrow, by our tests."], "structure": {"cell": {"a": 5.267, "b": 4.924, "c": 5.694, "beta": 91.53}, "sites": [["Sc", "4e", 0.2168, 0.0095, 0.3249], ["O", "4e", 0.0784, 0.2278, 0.5948], ["F", "4e", 0.4266, 0.7225, 0.1176]], "relaxed_in": "r²SCAN", "starting_structure": "a calculated one from the Materials Project"}, "values": {"gap_slope_with_pressure_meV_per_GPa": null, "gap_slope_with_log_volume_eV": null, "least_direct_gap_slope_with_log_volume_eV": null, "hydrostatic_bulk_modulus_GPa": null}, "ground_state": {"method": "r²SCAN", "program": "dft", "energy_above_hull_meV_per_atom": 70, "band_gap_eV": 5.2, "magnetic_order": "none"}, "notes_on_the_results": {"notes": ["Under pressure the cell shears or folds, by up to 8.4%, so no slope is given.", "The remaining notes are on the crystal's structure and ground state.", "The crystal lies 70 meV per atom above another structure of this formula, one from the Materials Project in space group P2_1/c too but with its atoms arranged differently."]}, "run_times": {"this_property": ["r²SCAN relaxation in a fixed cell, 7 runs (12 atoms, 250 k-points): from 9 s (2 steps) to 21 s (7 steps) on 16 vCPUs (AMD EPYC), summing to 1.7 min."]}}